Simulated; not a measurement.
{"formula": "NaBH4", "space_group": "P4_2/nmc", "property": "point defect", "of": {"defect": "Sr on Na's site"}, "method": {"name": "HSE06 supercell at one k-point, with the atoms held where r²SCAN left them after a search in PBEsol, and corrected for its size", "program": "VASP 6.6.1, with our DFT code for the band gap and the permittivities, and pydefect 0.10.1 for the correction"}, "notes": ["Charges from +1 to −3 were calculated, in a supercell of 96 atoms whose images lie 10.4 Å apart. There, at one mean-value k-point, away from Γ, VASP relaxed 21 defect structures with PBEsol, and then, with r²SCAN, the best at each charge that the defect held. A relaxation stops, often at its first step in the second functional, once it is predicted to gain under 4 meV more in the first or 8 meV in the second, and that gain is counted. One that runs out of steps may have up to 50 meV left. The size correction (after Kumagai and Oba) uses a static permittivity of 4.9 to 7.6 by axis.", "Only the nearest neighbours are listed, so longer bonds may be left out.", "The remaining notes are on the crystal's structure and ground state.", "The gap in r²SCAN is typically 20 to 30% too narrow, by our tests."], "caution": "Some of these results are doubtful; see the notes after them.", "values": {"host_band_gap_eV": 7.62, "stable_charges": [1, 0, -1], "transition_levels": [{"charges": "+1/0", "above_valence_band_eV": 6.56, "below_conduction_band_eV": 1.06}, {"charges": "0/-1", "above_valence_band_eV": 7.23, "below_conduction_band_eV": 0.39}]}, "structure": {"origin_choice": 2, "cell": {"a": 4.294, "c": 5.803}, "sites": [["Na", "2a", 0.75, 0.25, 0.75], ["B", "2b", 0.75, 0.25, 0.25], ["H", "8g", 0.25, 0.5175, 0.6295]], "relaxed_in": "r²SCAN", "starting_structure": "a calculated one from the Materials Project"}, "ground_state": {"method": "r²SCAN", "program": "our DFT code", "energy_above_hull_meV_per_atom": 0, "magnetic_order": "none"}, "notes_on_the_results": {"notes": ["VASP then ran HSE06 on three of the defect's structures and on the perfect cell, with the atoms held. Those are the states that were stable in r²SCAN or might become so, and the hybrid hasn't tested any other charge. The valence-band top is the perfect cell's highest level, moved by r²SCAN's step from its k-point to the true top, and the gap of 7.6 eV is HSE06's by our DFT code.", "As the Fermi level rises through the gap, the defect's charge goes from +1 to 0, then −1. (+1/0) lies 6.56 eV above the valence-band top and 1.06 eV below the conduction-band bottom. (0/−1) lies 7.23 eV above the valence-band top and 0.39 eV below the conduction-band bottom.", "Counting from the valence-band top, the study from r²SCAN's energies, in the same gap, has (+1/0) at 6.46 eV; (0/−1) at 7.11 eV.", "At a charge of +1, it has 12 H at 2.47 to 2.55 Å and 3 B at 2.95 to 3.01 Å, where Na had 12 H at 2.42 to 2.53 Å and 3 B at 2.90 to 3.04 Å. At a charge of 0, with one unpaired electron and 54% of the atoms' spin on one Sr, it has 12 H at 2.48 to 2.56 Å and 2 B at 2.97 Å, where Na had 12 H at 2.42 to 2.53 Å and 2 B at 2.90 Å. At a charge of −1, it has 12 H at 2.49 to 2.56 Å and 2 B at 2.97 Å, where Na had 12 H at 2.42 to 2.53 Å and 2 B at 2.90 Å.", "HSE06 often makes so wide a gap too narrow, by a few tenths of an eV or, in the widest, by over 2 eV, so levels may lie further from one edge or both than is given, and one just inside the true gap may be missed.", "The remaining notes are on the crystal's structure and ground state.", "The crystal's relaxation began in space group P-42_1c with 12 atoms in the primitive cell, and ended within 0.03 Å of the higher symmetry of space group P4_2/nmc."], "on_the_method": {"known_error": "Twenty donors' levels were 0.13 eV from measured ones on average, but the eight deeper than 0.1 eV were 0.3 off and the worst 1.2."}}, "run_times": {"this_property": ["Our DFT code, r²SCAN single point, 2 runs (12 atoms): 4 s (96 k-points) and 6 s (360 k-points) on 4 vCPUs (Intel Xeon).", "Our DFT code, HSE06 single point with band energies (12 atoms, 54 k-points, bands at 4 k-points): 17 s on 16 vCPUs (AMD EPYC).", "Our DFT code, r²SCAN single point with band energies (12 atoms, 245 k-points, bands at 4 k-points): 5 s on 4 vCPUs (Intel Xeon).", "Our DFT code, r²SCAN DFPT Γ-point phonons, permittivity and Born charges with their ground state (12 atoms, 96 k-points, further k-points of its own for the field's response): 15 s on 16 vCPUs (AMD EPYC).", "pydefect, finite-size charge corrections, 26 runs: 2 to 3 s each on 4 vCPUs, summing to 69 s.", "Its runs, timed or not, include those on the perfect crystal, and the semilocal search for the defect's structures."]}}